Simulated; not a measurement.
{"formula": "Li2NiMn2O6", "space_group": "Cmce", "property": "effective masses", "method": {"name": "r²SCAN+U without spin–orbit coupling or phonons, as the bare bands' conductivity masses, averaged over each edge's carriers at 300 K", "program": "The DFT code and BoltzTraP2 26.3.1"}, "notes": ["A carrier's mass is the harmonic mean over directions.", "The distance to the next band is the least at one k-point, among the states within 0.1 eV of the edge.", "The moments are held in their order, which a real crystal may have lost at 300 K. Another order, even of nearly the same energy, can halve or double a heavy mass.", "Values are capped at 50 mₑ. A heavier mass is only rough, and the interpolation's noise can make it far too light.", "These masses can depend strongly on the U, and with the same U two codes differed by a quarter in one of our tests. Real carriers in such a crystal may hop as small polarons, which are left out.", "Coordinates of k are in the reciprocal axes of the conventional cell.", "The remaining notes are on the crystal's structure and ground state.", "In our tests on oxides, the gap in r²SCAN with a U missed measured ones by 0.5 eV on average, and was about as often too wide as too narrow.", "r²SCAN+U can choose the wrong magnetic order, or give one to a crystal that really has none."], "caution": "Some of these results are doubtful; see the notes after them.", "structure": {"cell": {"a": 8.635, "b": 4.976, "c": 10.087}, "sites": [["Li", "8e", 0.25, 0.0802, 0.25], ["Ni", "4a", 0, 0, 0], ["Mn", "8d", 0.3372, 0, 0], ["O", "8f", 0, 0.1483, 0.5992], ["O", "16g", 0.1812, 0.1778, 0.8951]], "relaxed_in": "r²SCAN+U (U = 2.4 eV on Ni and 1.7 eV on Mn)", "starting_structure": "a measured one from the Crystallography Open Database"}, "values": {"electron_mass_mₑ": 7.1, "electron_masses_by_direction_mₑ": {"along b": 3.7, "along a": 6.7, "along c": "over 50"}, "electron_density_of_states_mass_mₑ": 12, "effective_density_of_conduction_states_at_300_K_per_cm3": 1e+21, "conduction_bottom_at": "near k = (1, 0.33, 0.25)", "distance_to_the_next_conduction_band_of_its_spin_eV": 0.23, "hole_mass_mₑ": 5.4, "hole_masses_by_direction_mₑ": {"along a": 3.2, "along b": 4.2, "along c": "over 50"}, "hole_density_of_states_mass_mₑ": 7.2, "effective_density_of_valence_states_at_300_K_per_cm3": 4.8e+20, "valence_top_at": "zone-boundary point k = (0, 0, 0.5)", "distance_to_the_next_valence_band_of_its_spin_eV": 0.35}, "ground_state": {"method": "r²SCAN+U", "program": "dft", "energy_above_hull_meV_per_atom": 85, "magnetic_order": "antiferromagnetic", "kind_of_order_is_decided_in_this_method": false}, "notes_on_the_results": {"notes": ["The conduction band comes within 0.02 eV of its bottom at a point near k = (1, 0.33, 0.33) too.", "Electrons, whose edge lies at a point near k = (1, 0.33, 0.25): 3.71 mₑ along b, 6.66 along a and 560 along c, with a harmonic mean of 7.12. Their band comes within 0.02 eV of that edge at a point near k = (1, 0.33, 0.33). Their density-of-states mass, with all bands and valleys, is 11.7 mₑ. At the edge's own wavevector, the next band of its spin lies 0.39 eV higher. Among the states within 0.1 eV of the edge, that vertical distance falls to about 0.23 eV.", "Holes, whose edge lies at the zone-boundary point k = (0, 0, 0.5): 3.16 mₑ along a, 4.23 along b and 1400 along c, with a harmonic mean of 5.42. Their density-of-states mass, with all bands and valleys, is 7.20 mₑ. At the edge's own wavevector, the next band of its spin lies 0.51 eV lower. Among the states within 0.1 eV of the edge, that vertical distance falls to about 0.35 eV.", "The remaining notes are on the crystal's structure and ground state.", "The magnetic order is undecided, since the lowest states are too close to rank with confidence.", "The gap depends on the order: in r²SCAN+U and on the same k-points, another state, with a net moment of 4.0 μB per formula unit, has a gap that is 0.07 eV narrower."], "on_the_method": {"known_error": "We have no test on magnets or on bands as narrow as its electrons' and holes', whose masses depend strongly on the functional and the U, and whose real carriers often hop as small polarons."}}, "run_times": {"this_property": ["r²SCAN+U single point with band energies, 6 runs (22 atoms, 192 k-points, spin-polarised): from 17 s (bands at 1 k-point) to 49 s (bands at 320 k-points) on 16 vCPUs (AMD EPYC), summing to 3.5 min.", "BoltzTraP2, band interpolation and Boltzmann transport (22 atoms, 10 bands, 597 irreducible k-points): 14 s on 4 vCPUs (AMD EPYC).", "Together these used 57 vCPU-minutes."]}}